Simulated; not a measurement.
{"formula": "Mg5Ti13O30", "space_group": "Cm", "property": "relaxed structure and formation energy", "method": {"name": "r²SCAN+U (U = 1.4 eV on Ti)", "program": "dft", "known_error": "On oxides and halides with a U in our tests, it missed measured formation enthalpies by 0.03 eV per atom and volumes by 1% on average. Its competing phases and elements may have used one too. Put on one zero, their energies agreed within 0.13 meV per atom in nine of ten, but about one magnetic run in fifty ended in another state."}, "notes": ["A learned potential took the relaxation's first steps, and DFT finished it. No distortion of lower symmetry was looked for, except any that an order of spins or orbitals brings, so the crystal may be unstable against one.", "The hull is built from a list of measured and predicted phases of these elements, in the same method. Most of those were relaxed by a learned potential and then loosely by DFT, which in a few left the potential's cell as it was.", "The energies of the metals with a U, and of O₂, F₂ and Cl₂, each have a shift that is fitted to measured formation enthalpies.", "A label such as Mg1 counts that element's sites, in the structure's order.", "The formation energy is relative to hcp Mg, Ti's fitted energy and O₂'s fitted energy.", "In our tests on six oxides and oxyhalides of Ti or V with one d electron, the gap in r²SCAN with a U was 0.1 to 0.7 eV too narrow in three, but about 0.8 too wide in the three whose measured gaps are only 0.1 to 0.2 eV.", "r²SCAN+U can choose the wrong magnetic order, or give one to a crystal that really has none.", "A U can give moments to a compound with one d electron that really has none, as it does the metal SrVO₃, and VO₂, whose ions really pair.", "With a U, an order of the d orbitals can distort a crystal far more than it really does."], "caution": "Some of these results are doubtful; see the notes after them.", "values": {"formation_energy_eV_per_atom": -3.264, "energy_above_hull_meV_per_atom": 0, "band_gap_eV": 0.39, "density_g_per_cm3": 3.69, "volume_Å3_per_atom": 11.47, "magnetic_order": "ferromagnetic", "kind_of_order_is_decided_in_this_method": false, "net_moment_μB_per_formula_unit": 2.0, "dimensions_of_bonding": 3, "is_polar": true, "nearest_neighbours_Å": {"Ti–O": 1.8, "Mg–O": 1.98}, "neighbours": {"Mg1, Mg2, Mg3, Mg4, Mg5, Mg6 and Mg7": "6 O at 1.98 to 2.26 Å", "Ti1, Ti2 and Ti12": "6 O at 1.86 to 2.19 Å", "Ti3, Ti4, Ti5, Ti6, Ti7, Ti8, Ti9, Ti10, Ti11, Ti13 and Ti14": "6 O at 1.80 to 2.22 Å", "O1, O4, O15, O24 and O33": "2 Ti at 1.92 to 2.08 Å and 2 Mg at 2.04 to 2.06 Å", "O2, O3, O5 and O6": "3 Ti at 2.02 to 2.07 Å and 1 Mg at 2.07 to 2.09 Å", "O7, O8, O13, O14, O16, O17, O22, O23, O25 and O26": "2 Ti at 1.80 to 2.00 Å and 1 Mg at 1.98 to 2.02 Å", "O9, O10 and O27": "3 Ti (2 at 1.92 to 1.95 and 1 at 2.19 to 2.22 Å, the nearest two 149 to 151° apart) and 1 Mg at 2.18 to 2.19 Å", "O11, O12, O20, O21, O28, O29 and O30": "3 Ti at 1.90 to 2.18 Å and 1 Mg at 2.17 to 2.26 Å", "O18 and O19": "4 Ti at 1.96 to 2.19 Å", "O31 and O32": "3 Ti at 1.83 to 2.08 Å"}, "shortest_distances_of_other_pairs_Å": {"Ti–Ti": 2.91, "Mg–Ti": 3.08, "Mg–Mg": 3.72}, "lowest_mixture_of_other_formulas": [{"formula": "MgTi2O5", "space_group": "Cmcm", "share_of_atoms": 0.778, "formation_energy_eV_per_atom": -3.271, "structure_is_from": "the Materials Project"}, {"formula": "MgTi11O20", "space_group": "Cm", "share_of_atoms": 0.222, "formation_energy_eV_per_atom": -3.236, "structure_is_from": "the Materials Project"}], "energy_above_that_mixture_meV_per_atom": -1}, "structure": {"cell": {"a": 10.448, "b": 20.053, "c": 10.575, "beta": 96.41}, "sites": [["Mg", "2a", 0, 0, 0], ["Mg", "2a", 0.1641, 0, 0.3317], ["Mg", "2a", 0.4993, 0, 0.0011], ["Mg", "2a", 0.6648, 0, 0.3319], ["Mg", "4b", 0.1564, 0.2499, 0.535], ["Mg", "4b", 0.3246, 0.2501, 0.8707], ["Mg", "4b", 0.4904, 0.2499, 0.2038], ["Ti", "2a", 0.3337, 0, 0.6664], ["Ti", "2a", 0.8334, 0, 0.667], ["Ti", "4b", 0.0482, 0.3419, 0.9787], ["Ti", "4b", 0.0491, 0.1587, 0.9808], ["Ti", "4b", 0.1067, 0.0936, 0.5546], ["Ti", "4b", 0.1068, 0.4064, 0.5544], ["Ti", "4b", 0.2162, 0.3415, 0.3111], ["Ti", "4b", 0.2168, 0.1581, 0.3132], ["Ti", "4b", 0.2722, 0.4068, 0.8923], ["Ti", "4b", 0.2729, 0.0933, 0.8927], ["Ti", "4b", 0.3807, 0.3398, 0.6474], ["Ti", "4b", 0.3834, 0.1586, 0.6464], ["Ti", "4b", 0.4381, 0.4089, 0.2232], ["Ti", "4b", 0.4389, 0.0913, 0.2246], ["O", "2a", 0.0093, 0, 0.1941], ["O", "2a", 0.1793, 0, 0.5301], ["O", "2a", 0.3442, 0, 0.8598], ["O", "2a", 0.5088, 0, 0.1953], ["O", "2a", 0.6826, 0, 0.529], ["O", "2a", 0.8438, 0, 0.8606], ["O", "4b", 0.0327, 0.1808, 0.5877], ["O", "4b", 0.0379, 0.3203, 0.584], ["O", "4b", 0.0643, 0.0917, 0.3731], ["O", "4b", 0.0671, 0.4076, 0.3717], ["O", "4b", 0.0871, 0.3444, 0.1637], ["O", "4b", 0.088, 0.1553, 0.1648], ["O", "4b", 0.1227, 0.4315, 0.9501], ["O", "4b", 0.1237, 0.0687, 0.9509], ["O", "4b", 0.1463, 0.2511, 0.3398], ["O", "4b", 0.1992, 0.1816, 0.9193], ["O", "4b", 0.1997, 0.3188, 0.9183], ["O", "4b", 0.2357, 0.0913, 0.7057], ["O", "4b", 0.2371, 0.4085, 0.7059], ["O", "4b", 0.2489, 0.1563, 0.4947], ["O", "4b", 0.2583, 0.346, 0.4952], ["O", "4b", 0.2881, 0.4317, 0.2806], ["O", "4b", 0.289, 0.0685, 0.2846], ["O", "4b", 0.3099, 0.2531, 0.6746], ["O", "4b", 0.3664, 0.3189, 0.2519], ["O", "4b", 0.3667, 0.1812, 0.2538], ["O", "4b", 0.3991, 0.0925, 0.0399], ["O", "4b", 0.4001, 0.4067, 0.0386], ["O", "4b", 0.421, 0.1573, 0.836], ["O", "4b", 0.4228, 0.3444, 0.8314], ["O", "4b", 0.4578, 0.4334, 0.618], ["O", "4b", 0.4588, 0.0652, 0.6161], ["O", "4b", 0.4803, 0.2511, 0.0092]], "relaxed_in": "r²SCAN+U (U = 1.4 eV on Ti)", "before_relaxation": {"source": "a calculated one from the Materials Project", "space_group": "Pm", "cell": {"a": 5.211, "b": 10.009, "c": 10.581, "beta": 96.29}, "sites": [["Mg", "1a", 0, 0, 0], ["Mg", "1a", 0.3308, 0, 0.3322], ["Mg", "1a", 0.6637, 0, 0.6653], ["Mg", "1b", 0.3152, 0.5, 0.5349], ["Mg", "1b", 0.9837, 0.5, 0.2029], ["Ti", "1b", 0.6501, 0.5, 0.8685], ["Ti", "2c", 0.0982, 0.3124, 0.9811], ["Ti", "2c", 0.2159, 0.1833, 0.5552], ["Ti", "2c", 0.4344, 0.3177, 0.3116], ["Ti", "2c", 0.5507, 0.182, 0.8875], ["Ti", "2c", 0.7683, 0.3132, 0.6429], ["Ti", "2c", 0.8802, 0.1833, 0.2236], ["O", "1a", 0.0208, 0, 0.194], ["O", "1a", 0.3541, 0, 0.527], ["O", "1a", 0.6909, 0, 0.8616], ["O", "1b", 0.2926, 0.5, 0.3408], ["O", "1b", 0.6211, 0.5, 0.6788], ["O", "1b", 0.952, 0.5, 0.0036], ["O", "2c", 0.067, 0.3637, 0.5851], ["O", "2c", 0.1352, 0.1884, 0.3713], ["O", "2c", 0.1809, 0.316, 0.1621], ["O", "2c", 0.2481, 0.1384, 0.9486], ["O", "2c", 0.4045, 0.3686, 0.9171], ["O", "2c", 0.4686, 0.1863, 0.7048], ["O", "2c", 0.5137, 0.3144, 0.4967], ["O", "2c", 0.5793, 0.137, 0.2826], ["O", "2c", 0.7345, 0.3636, 0.2511], ["O", "2c", 0.8053, 0.1893, 0.0376], ["O", "2c", 0.8416, 0.3175, 0.8293], ["O", "2c", 0.9137, 0.1366, 0.6168]]}}, "notes_on_the_results": {"notes": ["The crystal's relaxation began in space group Pm with 48 atoms in the primitive cell, and didn't keep that symmetry.", "Another structure of this formula, one from the Materials Project in space group Pm, lies 1 meV per atom above the crystal, which counts as a tie, and has nearly the same volume.", "The magnetic order is undecided, since the lowest states are too close to rank with confidence.", "Occupations of the d shells' natural orbitals, out of 1 for each spin, with U = 1.4 eV on Ti: Ti1, majority 0.90, 0.22, 0.19, 0.16, 0.12 and minority 0.21, 0.19, 0.14, 0.10, 0.08; Ti2, majority 0.91, 0.22, 0.19, 0.15, 0.11 and minority 0.20, 0.19, 0.14, 0.10, 0.08; Ti6, majority 0.30, 0.27, 0.26, 0.19, 0.15 and minority 0.29, 0.27, 0.18, 0.15, 0.14; Ti5, majority 0.30, 0.28, 0.22, 0.16, 0.15 and minority 0.29, 0.28, 0.18, 0.15 × 2. Other sites are left out.", "The electrons with a U may settle in several states, and this is the lowest that a search found in this cell. The orbitals with a U have less symmetry than the starting structure, and the atoms were free to follow.", "Whether the band gap is direct is left open, since the calculated cell is nearly 6 copies of a smaller one, whose bands it folds together."]}, "run_times": {"relaxation_and_ground_state": ["The learned potential PET-MAD, first guess at the structure, which DFT may not use (48 atoms): 18 s on 4 vCPUs (Intel Xeon).", "r²SCAN+U single point, 17 runs: from 21 s (48 atoms, 45 k-points, light settings) to 3.9 min (96 atoms, 36 k-points, spin-polarised) on 16 vCPUs (AMD EPYC), summing to 26 min.", "r²SCAN+U search for the lowest filling of the orbitals (48 atoms, 6 k-points, spin-polarised, light settings): 6.4 min on 4 vCPUs (AMD EPYC).", "r²SCAN+U search for the lowest filling of the orbitals (96 atoms, 3 k-points, spin-polarised, light settings): 62 s on 16 vCPUs (AMD EPYC).", "r²SCAN+U relaxation, 5 runs: from 61 s (48 atoms, 72 k-points, 3 steps) to 15 min (96 atoms, 3×3×3 k-mesh, spin-polarised, 12 steps) on 16 vCPUs, summing to 34 min.", "r²SCAN+U single point, 6 runs (96 atoms, spin-polarised, light settings): from 2.6 min (16 k-points) to 6.5 min (3×3×3 k-mesh) on 16 vCPUs (AMD EPYC), summing to 24 min.", "r²SCAN+U single point with band energies, 2 runs (96 atoms, 36 k-points, spin-polarised): 6.9 min (bands at 49 k-points) and 7.1 min (bands at 65 k-points) on 16 vCPUs (AMD EPYC).", "Together these used 27 vCPU-hours."]}}